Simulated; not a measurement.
{"formula": "CrPaS4", "space_group": "C2/c", "property": "orbital make-up of the electronic states", "method": {"name": "r²SCAN, with Löwdin's projections of the states", "program": "our DFT code", "known_error": "In our tests on 61 crystals, our DFT code and VASP agreed within 0.05 eV on a centre and 1 point on a share nine times in ten, but another choice of orbitals often changes a share by 10 to 60% of itself, and typically moves a centre by 0.1 eV, or by 0.3 for an early metal's d and 0.7 for a metal's p."}, "notes": ["Our DFT code projects the states on free atoms' orbitals, made orthogonal by Löwdin's method, and our own script averages over energy, so counts and shares are approximate.", "A shell's centre is the mean energy of the middle 80% of its filled states, over all its element's atoms, and its marks are the means around their 10% and 90% points. Its count includes its share of the bonds, so a formally empty shell has one too.", "In reality the 5f states of Pa are much changed by spin–orbit coupling and by correlation, which are left out, so their figures are only a rough guide.", "The shares of the highest filled and the lowest empty state are means over any states that are degenerate with them. Those within 0.3 eV can differ, since a flatter band nearby can outweigh that state.", "The rest of the states lies in shells that aren't named, such as most elements' outer s, or in no orbital, as between the atoms. Most metals' empty p shells aren't projected on, so their neighbours' counts and shares take in part of that weight.", "The d shell of Pa is wide enough to take in part of the neighbours' states, so its weight in the filled states can be too high.", "The remaining notes are on the crystal's structure and ground state.", "Few compounds of Pa have been made, so a missing competing phase is likelier than usual.", "r²SCAN can choose the wrong magnetic order, or give one to a crystal that really has none."], "caution": "The crystal's structure or ground state is in some doubt; see the notes after the results.", "structure": {"cell": {"a": 7.357, "b": 14.195, "c": 6.295, "beta": 122.31}, "sites": [["Cr", "4e", 0, 0.0651, 0.25], ["Pa", "4e", 0, 0.3316, 0.25], ["S", "8f", 0.2093, 0.0542, 0.7034], ["S", "8f", 0.236, 0.1854, 0.255]], "relaxed_in": "r²SCAN", "starting_structure": "a calculated one from the Alexandria database"}, "values": {"filled_shells": {"Cr 3d": {"electrons_per_atom": 4.7, "centre_eV": -2.13, "lower_mark_eV": -4.8, "upper_mark_eV": -0.6}, "Pa 6d": {"electrons_per_atom": 2.7, "centre_eV": null, "lower_mark_eV": null, "upper_mark_eV": -1.4}, "Pa 5f": {"electrons_per_atom": 1.7, "centre_eV": -1.6, "lower_mark_eV": -3.7, "upper_mark_eV": -0.6}, "S 3p": {"electrons_per_atom": 4.4, "centre_eV": -2.44, "lower_mark_eV": -4.2, "upper_mark_eV": -0.8}}, "shares_within_0.3_eV_of_the_valence_band_top_percent": {"S 3p": 57, "Cr 3d": 29, "Pa 5f": 10, "Pa 6d": 2, "the rest": 2}, "shares_within_0.3_eV_of_the_conduction_band_bottom_percent": {"Pa 5f": 77, "Cr 3d": 12, "S 3p": 6, "Pa 6d": 3, "the rest": 2}, "shares_of_the_highest_filled_state_percent": {"S 3p": 55, "Cr 3d": 27, "Pa 5f": 15, "the rest": 2}, "shares_of_the_lowest_empty_state_percent": {"Pa 5f": 66, "Cr 3d": 21, "S 3p": 7, "Pa 6d": 3, "the rest": 2}, "other_spins_edge_below_the_valence_band_top_eV": 0.33, "other_spins_edge_above_the_conduction_band_bottom_eV": 0.14, "top_and_bottom_have_opposite_spins": false}, "ground_state": {"method": "r²SCAN", "program": "our DFT code", "energy_above_hull_meV_per_atom": 48, "magnetic_order": "ferromagnetic"}, "notes_on_the_results": {"notes": ["Part of Pa 6d lies far down, among the s bands, which pull its lower mark down to −12.4 eV, and can pull its centre too, which comes out at −4.69 eV, so neither is given as a value.", "Energies are from the valence-band top, and states are counted down to −12 eV, or −17 for Cr 3d, Pa 6d and S 3p. A shell may have gaps between its marks, so its centre is a mean and needn't be a level. Weight in a distant band can pull a mark far out, and the centre too.", "The remaining notes are on the crystal's structure and ground state.", "Without a U, the gap in r²SCAN of a compound with moments on an open d shell can be several times too narrow."]}, "run_times": {"this_property": ["Our DFT code, r²SCAN single point with density of states (12 atoms, 5×5×5 k-mesh, 10×10×10 k-mesh for the density of states, spin-polarised): 2.4 min on 16 vCPUs (Intel Xeon)."]}}